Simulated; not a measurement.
{"formula": "Y6SnSb2", "space_group": "P-62m", "property": "Bader charges", "method": {"name": "r²SCAN+rVV10, with Bader's analysis of the density", "program": "our DFT code", "known_error": "In our tests on over 100 crystals, our DFT code's and VASP's mean charges of an element differed by 0.01 e in the median, and by about 0.3 e at most, in perchlorates, where our DFT code's match a calculation with all the electrons."}, "notes": ["A Bader charge is not an oxidation state: in a salt it's usually smaller, and in an alloy it also counts how the atoms share the space.", "Our own script averages the atoms' charges, and gives any maximum of the density on a bond between two like atoms of a non-metal or metalloid to those atoms.", "Electrons between the atoms, as in an electride, count as an atom's unless the density has a maximum there.", "The values leave out spin–orbit coupling.", "The remaining notes are on the crystal's structure and ground state.", "r²SCAN+rVV10 can give a metal moments that are too large, or that the real one lacks, and can choose the wrong order."], "caution": "The crystal's structure or ground state is in some doubt; see the notes after the results.", "structure": {"cell": {"a": 8.236, "c": 4.36}, "sites": [["Y", "3f", 0.4065, 0, 0], ["Y", "3g", 0.7439, 0, 0.5], ["Sn", "1a", 0, 0, 0], ["Sb", "2d", "1/3", "2/3", 0.5]], "relaxed_in": "r²SCAN+rVV10", "starting_structure": "a calculated one from the Alexandria database"}, "values": {"mean_charges_e": {"Y": 1.21, "Sn": -2.74, "Sb": -2.26}, "mean_basin_volumes_Å3": {"Y": 20.9, "Sn": 43.2, "Sb": 43.6}}, "ground_state": {"method": "r²SCAN+rVV10", "program": "our DFT code", "energy_above_hull_meV_per_atom": 33, "magnetic_order": "ferromagnetic", "kind_of_order_is_decided_in_this_method": false}, "repeats": [{"of": "Bader's analysis", "report": ["The program critic2 divided VASP's r²SCAN+rVV10 density of our DFT code's structure among the atoms by Bader's method.", "Bader charges, in e, as each element's mean: Y +1.20, Sn −2.71 and Sb −2.25."]}], "notes_on_the_results": {"notes": ["The remaining notes are on the crystal's structure and ground state.", "The magnetic order is undecided, since the lowest states are too close to rank with confidence.", "In its magnetic order, a distortion strains the crystal by up to 0.3% and shifts atoms by up to 0.03 Å, which is averaged out in the structure that is given."]}, "run_times": {"this_property": ["Our DFT code, r²SCAN+rVV10 single point with Bader charges (9 atoms, 432 k-points, spin-polarised): 50 s on 16 vCPUs (AMD EPYC)."]}}